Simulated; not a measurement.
{"material": "amorphous Ta₈₀Ti₂₀ oxide", "nominal_atomic_percent": {"O": 70.59, "Ta": 23.53, "Ti": 5.88}, "how_its_cells_were_made": "The learned potential PET-MAD-S 1.6 cooled 6 melts of about 102 atoms (starting temperature 4100 to 4500 K) at 91 to 99 K/ps, with its pressure corrected to DFT's, to 45% of their starting temperature, and then to 300 K in a few ps. VASP, in r²SCAN+rVV10 without spin, then relaxed each glass's atoms and volume at 0 K. Springs kept the hot anions from pairing. So fast a quench leaves more disorder than a real glass has, and the composition may really crystallise or unmix.", "cell": "Number 3 of 6. One cell's values scatter about the glass's.", "atoms_in_the_cell": {"O": 72, "Ta": 24, "Ti": 6}, "structure": {"method": "A learned potential's quench, last relaxed in r²SCAN+rVV10 by our DFT code.", "cubic_cell_side_angstrom": 11.151, "positions_angstrom": {"O": [[7.61, 0.71, 7.23], [5.74, 3.68, 8.9], [7.33, 10.57, 4.96], [0.28, 7.65, 3.62], [9.74, 2.09, 8.02], [3.48, 9.02, 7.84], [1.87, 10.81, 6.46], [5.32, 0.78, 1.18], [3.65, 2.31, 10.86], [4.37, 10.45, 5.57], [5.33, 6.34, 9.76], [8.29, 1.13, 9.79], [7.82, 5.95, 10.73], [1.34, 9.85, 4.04], [2.75, 6.42, 9.03], [3.66, 2.92, 2.39], [7.77, 10.54, 0.54], [9.78, 4.93, 7.42], [3.18, 0.58, 8.85], [9.59, 4.37, 4.77], [9.73, 10.69, 2.6], [1.69, 7.04, 0.2], [4.62, 5.22, 3.11], [0.9, 8.18, 7.52], [9.78, 9.94, 10.03], [3.29, 0.35, 3.15], [7.36, 6.0, 7.67], [6.34, 9.44, 6.91], [5.86, 1.61, 4.96], [1.27, 4.34, 0.87], [1.32, 9.34, 9.79], [3.67, 5.34, 0.69], [9.15, 1.95, 4.31], [9.1, 8.85, 7.56], [0.71, 3.28, 6.13], [10.27, 2.88, 2.3], [10.52, 7.24, 9.74], [2.11, 5.56, 6.39], [7.64, 1.05, 2.48], [2.79, 8.69, 2.23], [2.31, 6.1, 3.29], [3.8, 8.42, 10.93], [7.64, 2.81, 0.8], [8.42, 4.92, 2.25], [4.49, 6.95, 6.86], [1.33, 3.83, 3.53], [0.29, 2.25, 9.78], [1.54, 1.75, 1.35], [6.77, 6.94, 2.2], [3.01, 3.29, 8.18], [2.77, 10.85, 0.48], [4.41, 7.75, 4.06], [0.28, 9.36, 1.34], [8.82, 7.07, 5.6], [10.12, 4.07, 10.85], [6.53, 7.98, 5.02], [2.93, 1.99, 5.53], [8.2, 3.76, 9.16], [0.08, 10.79, 8.25], [4.39, 4.08, 5.77], [7.36, 3.44, 6.59], [5.34, 1.57, 7.54], [0.56, 4.94, 9.19], [10.29, 0.85, 0.25], [9.55, 9.6, 4.83], [5.98, 1.44, 9.88], [2.7, 8.25, 5.6], [8.88, 8.3, 1.36], [6.68, 3.39, 3.53], [0.62, 1.24, 4.33], [10.27, 6.27, 1.09], [6.78, 5.37, 4.99]], "Ta": [[10.21, 3.8, 8.9], [2.88, 4.61, 2.23], [2.13, 9.1, 0.46], [5.94, 0.29, 6.24], [8.11, 8.85, 5.91], [3.48, 1.23, 1.46], [10.19, 0.78, 9.41], [10.64, 8.72, 8.69], [6.77, 5.28, 9.25], [6.99, 1.07, 0.38], [11.08, 3.07, 4.42], [4.81, 8.53, 5.91], [2.27, 0.43, 4.76], [9.56, 9.88, 0.82], [0.1, 2.62, 0.68], [2.65, 3.68, 6.44], [5.84, 6.46, 3.68], [2.19, 10.33, 8.23], [8.24, 3.1, 2.61], [7.21, 2.17, 8.38], [2.23, 7.87, 3.78], [8.49, 5.26, 6.07], [0.33, 5.82, 10.94], [2.57, 7.1, 7.33]], "Ti": [[10.89, 9.33, 3.48], [6.02, 3.45, 5.26], [3.73, 6.66, 10.57], [8.4, 6.41, 1.21], [8.55, 0.31, 3.85], [4.2, 2.19, 9.22]]}}, "density": {"method": "The volume that VASP's r²SCAN+rVV10 gave after the learned potential's quench.", "known_error": "It was 4% from the measured density (root mean square) in 45 oxide glasses and dense films.", "g_per_cm3": 6.93}, "thermal_conductivity": {"method": "Calculated by the harmonic theory of Allen and Feldman, in r²SCAN+rVV10 without spin, by our plane-wave PAW DFT code. That relaxed the cell's atoms again at its volume, to 0.003 eV/Å, and found its force constants by perturbation theory, at 500 eV and Γ. They were interpolated to 4×4×4 wavevectors, with the long-ranged forces of the Born charges. A mode's diffusivity sums its couplings to the others by the heat flux, and we gave that sum's delta function a Gaussian's standard deviation of 1.1 meV, which is four spacings of the lower half of the modes. The modes have Bose–Einstein statistics, and the structure is frozen at every temperature. Anharmonicity, the long free paths of sound waves, any electrons' heat and a film's interfaces are left out.", "known_error": "It usually reads low, and it failed its check on films. For about 55 bulk oxide glasses at room temperature, it gave a median 0.8 of the measured value, and 0.65 to 1.1 for eight in ten. About a quarter of those were measured as diffusivities, which we multiplied by our own heat capacities. For 19 oxide and nitride films the median was 0.8 too, but that range was 0.5 to 1.6, and it predicted the changes between one laboratory's films no better than assuming none. In–Zn and In–Ga–Zn oxides read 0.45 to 0.75, and no oxide of Hf or Zr could be checked. Other temperatures are nearly unchecked, and the cold values can be much lower still, as Si₃N₄'s was at 100 K.", "at_300_k_w_per_m_k": 0.703, "along_x_y_and_z_at_300_k_w_per_m_k": [0.682, 0.743, 0.684], "by_temperature_w_per_m_k": {"100 K": 0.358, "150 K": 0.49, "200 K": 0.584, "250 K": 0.653, "300 K": 0.703, "400 K": 0.768, "500 K": 0.807, "600 K": 0.83}}, "dielectric_response": {"method": "Perturbation theory in r²SCAN+rVV10 by our DFT code, on a shifted 2×2×2 mesh, with the ions' part from the harmonic modes at Γ. One soft mode can dominate that part in a cell.", "known_error": "These weren't themselves checked against measurements. In 356 oxide cells both constants were a median 2% above those of a method in VASP, whose static constant erred by about 25% against measured oxides. That one was 1.6 to 1.8 times too high for five of nine films with much La or Zr, and only 0.4 to 0.6 of the four highest measured constants, those of Nb₂O₅, SrTa₂O₆, LaLuO₃ and a bismuth borate.", "electronic_dielectric_constant": 4.44, "static_dielectric_constant": 19.3, "mean_born_charges_e": {"O": -2.52, "Ta": 6.3, "Ti": 5.09}}, "run_times": ["r²SCAN+rVV10 relaxation, perturbation theory with a field and Allen–Feldman sums in our DFT code (102 atoms): 710 s on 16 vCPUs (AMD EPYC)."]}